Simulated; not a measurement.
{"formula": "Ca2Rh5GeSi2", "space_group": "P4/mbm", "property": "Bader charges", "method": {"name": "r²SCAN, with Bader's analysis of the density", "program": "our DFT code", "known_error": "In our tests on over 100 crystals, our DFT code's and VASP's mean charges of an element differed by 0.01 e in the median, and by about 0.3 e at most, in perchlorates, where our DFT code's match a calculation with all the electrons."}, "notes": ["Sites are numbered by element in the order of the structure's list, and are given only where an element's atoms differ by 0.05 e or more.", "A Bader charge is not an oxidation state: in a salt it's usually smaller, and in an alloy it also counts how the atoms share the space.", "Our own script averages the atoms' charges, and gives any maximum of the density on a bond between two like atoms of a non-metal or metalloid to those atoms.", "Electrons between the atoms, as in an electride, count as an atom's unless the density has a maximum there."], "values": {"mean_charges_e": {"Ca": 1.34, "Rh": -0.82, "Ge": 0.07, "Si": 0.69}, "charges_of_unlike_sites_e": {"Rh1": -0.97, "Rh2": -0.79}, "mean_basin_volumes_Å3": {"Ca": 11.8, "Rh": 19.3, "Ge": 16.4, "Si": 10.8}}, "structure": {"cell": {"a": 9.76, "c": 3.317}, "sites": [["Ca", "4g", 0.1735, 0.6735, 0], ["Rh", "2c", 0, 0.5, 0.5], ["Rh", "8j", 0.0687, 0.2084, 0.5], ["Ge", "2a", 0, 0, 0], ["Si", "4g", 0.374, 0.874, 0]], "relaxed_in": "r²SCAN", "starting_structure": "a calculated one from the Alexandria database"}, "ground_state": {"method": "r²SCAN", "program": "our DFT code", "energy_above_hull_meV_per_atom": 79, "magnetic_order": "none"}, "run_times": {"this_property": ["Our DFT code, r²SCAN single point with Bader charges (20 atoms, 288 k-points): 22 s on 16 vCPUs (Intel Xeon)."]}}